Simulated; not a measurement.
{"material": "amorphous Ge₃₄Sb₁₅Te₅₁", "nominal_atomic_percent": {"Ge": 34.0, "Sb": 15.0, "Te": 51.0}, "how_its_cells_were_made": "A learned potential (a NEP) cooled 6 melts of about 100 atoms (starting temperature 1200 K) at 0.7 to 2.1 K/ps, under 0.3 GPa, and another, PET-MAD, annealed them. VASP, in r²SCAN+rVV10 without spin, then relaxed each glass's atoms and volume at 0 K. The melts were cooled under a load, which was chosen to bring six trial glasses near their measured densities. So fast a quench leaves more disorder than a real glass has, and the composition may really crystallise or unmix.", "cell": "Number 6 of 6. One cell's values scatter about the glass's.", "atoms_in_the_cell": {"Ge": 35, "Sb": 16, "Te": 53}, "structure": {"method": "A learned potential's quench, last relaxed in r²SCAN+rVV10 by our DFT code.", "cubic_cell_side_angstrom": 14.927, "positions_angstrom": {"Ge": [[6.76, 14.67, 5.08], [7.05, 2.7, 14.03], [1.07, 14.35, 6.22], [9.6, 2.54, 0.77], [4.74, 2.35, 12.92], [11.71, 7.22, 7.12], [13.91, 11.82, 9.04], [2.38, 9.11, 14.74], [6.37, 3.08, 2.5], [2.22, 7.46, 12.91], [12.07, 9.58, 14.46], [2.89, 8.87, 5.01], [14.21, 6.88, 3.74], [1.89, 11.4, 3.93], [9.03, 11.37, 11.92], [10.4, 6.4, 13.25], [4.07, 4.26, 11.45], [10.68, 10.19, 8.84], [9.47, 13.56, 8.25], [1.94, 4.13, 10.19], [4.59, 12.55, 0.36], [1.25, 8.42, 10.85], [7.26, 6.99, 5.33], [5.19, 12.23, 8.4], [8.81, 12.14, 0.72], [12.99, 3.95, 14.26], [14.41, 10.31, 7.04], [0.75, 11.02, 14.69], [10.23, 8.96, 12.74], [10.42, 0.92, 8.16], [6.55, 0.94, 9.86], [8.42, 9.28, 8.61], [12.94, 11.98, 14.44], [3.21, 9.33, 9.65], [3.15, 0.46, 3.02]], "Sb": [[14.43, 10.46, 11.39], [10.28, 14.83, 4.08], [9.58, 7.55, 2.45], [0.32, 3.48, 4.89], [13.48, 0.76, 0.89], [11.38, 12.48, 9.91], [5.9, 9.12, 1.91], [14.59, 9.02, 2.19], [5.3, 7.71, 9.14], [10.06, 3.16, 11.37], [12.34, 3.33, 5.63], [14.36, 1.33, 9.05], [2.88, 4.37, 1.1], [9.71, 3.48, 8.46], [1.53, 12.32, 12.4], [4.96, 3.34, 7.06]], "Te": [[7.45, 13.05, 9.84], [8.9, 6.86, 7.56], [8.55, 1.75, 5.31], [8.07, 9.24, 4.25], [5.11, 0.48, 7.17], [0.81, 6.35, 9.28], [2.29, 2.87, 7.9], [11.62, 9.91, 6.4], [12.62, 13.18, 1.87], [6.23, 9.92, 7.28], [4.78, 9.95, 14.23], [4.67, 6.73, 12.14], [8.27, 1.02, 12.03], [11.72, 8.39, 10.44], [14.63, 4.66, 2.41], [2.92, 1.73, 14.74], [14.11, 13.86, 12.98], [1.93, 12.65, 1.51], [5.93, 11.83, 2.61], [8.14, 5.11, 3.84], [5.81, 0.66, 0.93], [1.39, 5.1, 13.6], [5.62, 4.92, 0.59], [4.27, 11.39, 10.84], [11.78, 6.25, 4.57], [7.31, 8.79, 10.88], [8.6, 12.73, 5.95], [4.69, 6.66, 5.72], [10.51, 12.89, 13.64], [11.5, 9.88, 2.11], [11.96, 0.62, 10.34], [3.4, 13.35, 5.11], [0.84, 7.15, 5.8], [8.23, 5.11, 12.38], [13.98, 7.78, 14.67], [4.36, 0.38, 11.29], [11.65, 2.17, 2.71], [4.03, 2.87, 3.94], [6.07, 3.89, 9.7], [11.44, 1.6, 13.89], [12.47, 5.33, 11.97], [8.53, 14.82, 1.52], [14.49, 12.28, 5.19], [2.61, 10.47, 7.36], [0.4, 2.42, 11.49], [8.07, 8.46, 0.18], [10.92, 5.28, 0.66], [12.3, 0.37, 6.38], [12.45, 4.23, 8.35], [0.42, 0.91, 3.66], [7.13, 12.36, 13.56], [0.85, 13.7, 9.19], [2.37, 7.7, 2.02]]}}, "density": {"method": "The volume that VASP's r²SCAN+rVV10 gave after the learned potential's quench.", "known_error": "It was about 4% under the measured density in 32 chalcogenide glasses and films.", "g_per_cm3": 5.62}, "thermal_conductivity": {"method": "Calculated by the harmonic theory of Allen and Feldman, in r²SCAN+rVV10 without spin, by our plane-wave PAW DFT code. That relaxed the cell's atoms again at its volume, to 0.003 eV/Å, and found its force constants by perturbation theory, at 300 eV and Γ. They were interpolated to 4×4×4 wavevectors. The long-ranged forces of the Born charges are left out in this cell, where the filled and empty levels at that k-point, which may be a defect's, lie within 0.5 eV, and the levels there are smeared by 0.05 eV. A mode's diffusivity sums its couplings to the others by the heat flux, and we gave that sum's delta function a Gaussian's standard deviation of 0.29 meV, which is four spacings of the lower half of the modes. The modes have Bose–Einstein statistics, and the structure is frozen at every temperature. Anharmonicity, the long free paths of sound waves, any electrons' heat and a film's interfaces are left out.", "known_error": "It usually reads low, and it failed its check on changes. For about 35 chalcogenide glasses and films at room temperature, it gave a median of about 0.75 of the measured value, and 0.6 to 1.15 for eight in ten. Most bulk selenides read about 0.7, as did Ge₂Sb₂Te₅, the best-measured film, while one laboratory's films and two Te-rich glasses mostly read high. It followed the changes among bulk Ge–Ga–Se glasses, but among like tellurides it did worse than assuming none. Other temperatures are unchecked, and many such glasses soften or crystallise below 600 K.", "at_300_k_w_per_m_k": 0.167, "along_x_y_and_z_at_300_k_w_per_m_k": [0.166, 0.159, 0.176], "by_temperature_w_per_m_k": {"100 K": 0.156, "150 K": 0.163, "200 K": 0.165, "250 K": 0.166, "300 K": 0.167, "400 K": 0.168, "500 K": 0.168, "600 K": 0.168}}, "notes_on_the_results": {"remarks": ["2 of the 6 melts showed Bragg peaks at first, and ended amorphous only when cooled again, faster."]}, "run_times": ["r²SCAN+rVV10 relaxation, perturbation theory and Allen–Feldman sums in our DFT code (104 atoms): 3,124 s on 16 vCPUs (AMD EPYC)."]}